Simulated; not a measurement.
{"formula": "Ir3S8", "space_group": "R-3", "property": "a calculation that gave no result", "of": {"calculation": "spin-polarised G₀W₀", "settings": {"start": "HSE06"}}, "method": {"name": "spin-polarised G₀W₀, for the crystal as relaxed in r²SCAN", "program": "VASP 6.6.1"}, "notes": ["The remaining notes are on the crystal's structure and ground state.", "The ground state's two gaps alone don't show whether spin–orbit coupling has inverted the bands.", "r²SCAN can choose the wrong magnetic order, or give one to a crystal that really has none."], "caution": "The crystal's structure or ground state is in some doubt; see the notes after the results.", "structure": {"cell": {"a": 7.993, "c": 9.965}, "sites": [["Ir", "9d", 0.5, 0, 0.5], ["S", "6c", 0, 0, 0.129], ["S", "18f", 0.0207, 0.2641, 0.3678]], "relaxed_in": "r²SCAN", "starting_structure": "a calculated one from the Materials Project"}, "ground_state": {"method": "r²SCAN", "program": "our DFT code", "energy_above_hull_meV_per_atom": 0, "magnetic_order": "antiferromagnetic"}, "notes_on_the_results": {"notes": ["In so large a cell the basis's effect is found with parallel spins, and with those r²SCAN+U left no gap.", "The remaining notes are on the crystal's structure and ground state.", "Learned potentials relaxed some other structures of this formula and put them higher, and DFT didn't calculate them, so one may still be lower.", "In r²SCAN, a gap as narrow as this crystal's is often half the real one, or less."]}, "run_times": {"this_calculation": ["VASP, ground state for G₀W₀, unfinished (11 atoms, 4 k-points): 45 s on 16 vCPUs (Intel Xeon)."]}}